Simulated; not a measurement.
{"material": "CuZn(110) on Ta-ended TaN(10−12) (tungsten carbide structure)", "family": "metal films on conducting carbides and nitrides", "design": {"metal": "CuZn(110)", "substrate": "theta-TaN(10-12):Ta"}, "interface": "CuZn(110) on Ta-ended TaN(10−12) (tungsten carbide structure)", "metal_structure": "caesium chloride", "model": "A clean film on a clean face, at 0 K. It is strained to a common cell with at least six of its atoms to a layer, and never to a smaller one or a multiple of that, even where the two lattices match, so it usually meets the face at many different sites. The work of adhesion is the work to part them, or twice the metal's surface energy if that is less. The contact angle follows from it by the Young–Dupré equation.", "method": "r²SCAN+rVV10 with PAW at 450 eV, in the DFT code. The learned potential PET-MAD searched for the face's reconstruction and the film's placing, and DFT relaxed the lowest that it found, with the ceramic's lower half held and the film's outer layers rigid. There is no dipole correction. Each material's crystal and surface energy, and an insulator's band edges, were calculated once beforehand, and aren't among this design's timed runs.", "check_against_measurements": {"summary": "The work of adhesion was compared with published wetting, mostly read at second hand (Samsonov 1980, Xiao 1996, Nicholas 1998, Frage 2002, and others). Nearly all is of liquid drops, whose works were divided by 0.78, the median ratio of the liquids' measured tensions to the calculated surface energies. Only six pairs on these crystals were scored, too few for a verdict. Changes between Ag, Cu, Co and Ni on TiN were 0.89 J/m² off, against 1.68 for predicting none. The one change of substrate was 2.7 J/m² off, against a single doubtful angle for Co on ZrN, so the least change is supported only for a change of metal. On TiN and TiC, Ag, Cu, Co and Sn came out 0.5 to 1.2 J/m² too high. Pairs that reacted in the laboratory or were disputed were left out, though some are allowed here, such as Co on TiC. The angle was not scored, and the height is unchecked. Those six are all on the rock salt structure. Two that were found later, Cu on Mo₂C and Ag on Ti₂SnC, were missed by 0.1 and 0.2 J/m². The second was calculated to wet fully, so its value is just twice silver's surface energy. The other structures are unchecked, as are films of Sb, Bi and compounds.", "properties": {"work of adhesion": {"bar": "missed, with an error in a change of 1.30 J/m² where at most 0.45 was allowed, on 4 independent changes where 8 were needed", "least_change_taken_as_resolved": "1.5 J/m²"}}}, "warnings": ["This face's ending names its highest atoms, or an ionic crystal's highest cation, which needn't make up its whole outer plane.", "The film is perfectly ordered, and none of its elements is let gather at a face. Its contact angle is only formal."], "caution": "Some of these results are doubtful; see the notes after them.", "work_of_adhesion_J_per_m2": 3.23, "work_to_part_J_per_m2": 3.4, "work_to_part_before_sides_relax_J_per_m2": 4.39, "work_to_part_by_PET_MAD_J_per_m2": 3.21, "given_back_as_sides_relax_J_per_m2": {"film": 0.68, "ceramic": 0.32}, "contact_angle_degrees": 0, "metal_surface_energy_J_per_m2": 1.61, "ceramic_surface_energy_mean_of_both_faces_J_per_m2": 3.75, "first_layer_above_highest_ceramic_atom_angstrom": 1.78, "first_layer_to_nearest_ceramic_atom": {"Cu–N": {"least_angstrom": 3.07, "mean_angstrom": 3.33, "film_atoms": 6, "film_atoms_near_the_least": 5, "near_means_within_angstrom": 0.35}, "Cu–Ta": {"least_angstrom": 2.59, "mean_angstrom": 2.66, "film_atoms": 6, "film_atoms_near_the_least": 6, "near_means_within_angstrom": 0.35}, "Zn–N": {"least_angstrom": 3.06, "mean_angstrom": 3.51, "film_atoms": 6, "film_atoms_near_the_least": 3, "near_means_within_angstrom": 0.35}, "Zn–Ta": {"least_angstrom": 2.71, "mean_angstrom": 2.76, "film_atoms": 6, "film_atoms_near_the_least": 6, "near_means_within_angstrom": 0.35}}, "in_the_top_angstrom_of_a_cell_of_the_bare_face": "1 Ta and 1 N", "area_angstrom2": 68.4, "film_principal_strains": [0.0039, -0.0495], "angle_as_laid_between_film_shortest_in_plane_bond_and_face_shortest_repeat_degrees": 36.8, "k_mesh": [4, 2, 1], "crystals": ["TaN is indexed in P-6m2, with a = 2.930 Å, c = 2.880 Å, as DFT relaxed it. It started from the Crystallography Open Database's entry 1538016, which PET-MAD relaxed first.", "CuZn is indexed in Pm-3m, with a = 2.906 Å, as DFT relaxed it. It started from the Crystallography Open Database's entry 9008814, which PET-MAD relaxed first."], "structure_relaxed_by_PET_MAD": {"cell_angstrom": [[-5.214, 2.618, 0.0], [-5.259, -10.473, 0.0], [0.0, 0.0, 27.665]], "elements": ["N", "N", "N", "N", "Ta", "Ta", "Ta", "Ta", "N", "N", "N", "N", "Ta", "Ta", "Ta", "Ta", "N", "N", "N", "N", "Ta", "Ta", "Ta", "Ta", "N", "N", "N", "N", "Ta", "Ta", "Ta", "Ta", "N", "N", "N", "N", "Ta", "Ta", "Ta", "Ta", "N", "N", "N", "N", "Ta", "Ta", "Ta", "Ta", "N", "N", "N", "N", "Ta", "Ta", "Ta", "Ta", "Zn", "Zn", "Zn", "Zn", "Zn", "Zn", "Cu", "Cu", "Cu", "Cu", "Cu", "Cu", "Zn", "Zn", "Zn", "Zn", "Zn", "Zn", "Cu", "Cu", "Cu", "Cu", "Cu", "Cu", "Zn", "Zn", "Zn", "Zn", "Zn", "Zn", "Cu", "Cu", "Cu", "Cu", "Cu", "Cu", "Zn", "Zn", "Zn", "Zn", "Zn", "Zn", "Cu", "Cu", "Cu", "Cu", "Cu", "Cu"], "positions_angstrom": [[-3.777, -6.3, 5.5], [-2.462, -3.681, 5.5], [-1.148, -1.063, 5.5], [-5.092, -8.918, 5.5], [-5.296, -7.176, 6.269], [-3.981, -4.558, 6.269], [-2.666, -1.94, 6.269], [-1.351, 0.678, 6.269], [-5.852, -3.619, 6.782], [-4.537, -1.0, 6.782], [-3.222, 1.618, 6.782], [-7.166, -6.237, 6.782], [-7.77, -4.294, 7.394], [-6.456, -1.676, 7.394], [-5.141, 0.942, 7.394], [-9.085, -6.913, 7.394], [-4.557, -5.908, 8.01], [-3.243, -3.289, 8.01], [-1.928, -0.671, 8.01], [-5.872, -8.526, 8.01], [-6.497, -6.573, 8.775], [-5.182, -3.955, 8.775], [-3.867, -1.337, 8.775], [-2.552, 1.282, 8.775], [-7.12, -2.982, 9.154], [-5.805, -0.364, 9.154], [-4.491, 2.255, 9.154], [-8.435, -5.6, 9.154], [-3.856, -6.262, 10.031], [-2.539, -3.644, 10.015], [-1.222, -1.024, 10.011], [-5.168, -8.876, 10.026], [-5.781, -5.298, 10.478], [-4.471, -2.676, 10.459], [-3.155, -0.054, 10.457], [-7.092, -7.909, 10.473], [-7.745, -5.948, 11.254], [-6.435, -3.332, 11.243], [-5.123, -0.705, 11.242], [-3.802, 1.913, 11.245], [-3.173, -4.97, 11.722], [-1.85, -2.348, 11.706], [-5.801, -10.197, 11.71], [-4.473, -7.589, 11.752], [-5.145, -5.625, 12.643], [-3.82, -2.991, 12.566], [-2.509, -0.386, 12.554], [-6.443, -8.225, 12.626], [-7.055, -4.642, 12.776], [-5.745, -2.028, 12.755], [-4.429, 0.59, 12.763], [-8.384, -7.29, 12.776], [-8.752, -5.459, 13.83], [-7.531, -2.738, 13.754], [-6.207, -0.153, 13.791], [-10.226, -8.019, 13.748], [-9.496, -3.595, 15.636], [-7.79, -1.172, 16.008], [-11.567, -8.787, 16.024], [-12.012, -3.924, 15.463], [-10.666, 0.65, 15.864], [-12.776, -6.821, 14.914], [-10.647, -5.949, 15.642], [-9.951, -1.397, 14.841], [-8.435, 0.974, 14.867], [-9.053, -7.764, 16.044], [-7.022, -3.946, 15.978], [-4.365, 0.269, 15.897], [-10.515, -6.761, 18.032], [-8.73, -3.266, 18.066], [-7.108, 0.28, 18.033], [-13.062, -5.169, 18.112], [-11.569, -2.15, 18.119], [-9.608, 1.539, 18.026], [-10.825, -4.397, 17.731], [-9.447, -0.899, 17.813], [-12.836, -7.625, 17.802], [-8.551, -5.557, 17.013], [-6.575, -2.225, 18.095], [-10.04, -9.118, 18.106], [-9.663, -4.987, 20.11], [-7.91, -1.496, 20.11], [-11.416, -8.478, 20.11], [-12.27, -3.678, 20.11], [-10.517, -0.187, 20.11], [-14.023, -7.169, 20.11], [-11.843, -6.078, 20.11], [-10.09, -2.587, 20.11], [-8.337, 0.904, 20.11], [-9.236, -7.388, 20.11], [-7.483, -3.896, 20.11], [-5.73, -0.405, 20.11], [-10.539, -6.733, 22.165], [-8.786, -3.242, 22.165], [-7.033, 0.249, 22.165], [-13.146, -5.424, 22.165], [-11.394, -1.933, 22.165], [-9.641, 1.558, 22.165], [-10.966, -4.333, 22.165], [-9.214, -0.842, 22.165], [-12.719, -7.824, 22.165], [-8.359, -5.642, 22.165], [-6.606, -2.151, 22.165], [-10.112, -9.133, 22.165]]}, "structure_relaxed_by_DFT": {"cell_angstrom": [[-5.214, 2.618, 0.0], [-5.259, -10.473, 0.0], [0.0, 0.0, 27.665]], "elements": ["N", "N", "N", "N", "Ta", "Ta", "Ta", "Ta", "N", "N", "N", "N", "Ta", "Ta", "Ta", "Ta", "N", "N", "N", "N", "Ta", "Ta", "Ta", "Ta", "N", "N", "N", "N", "Ta", "Ta", "Ta", "Ta", "N", "N", "N", "N", "Ta", "Ta", "Ta", "Ta", "N", "N", "N", "N", "Ta", "Ta", "Ta", "Ta", "N", "N", "N", "N", "Ta", "Ta", "Ta", "Ta", "Zn", "Zn", "Zn", "Zn", "Zn", "Zn", "Cu", "Cu", "Cu", "Cu", "Cu", "Cu", "Zn", "Zn", "Zn", "Zn", "Zn", "Zn", "Cu", "Cu", "Cu", "Cu", "Cu", "Cu", "Zn", "Zn", "Zn", "Zn", "Zn", "Zn", "Cu", "Cu", "Cu", "Cu", "Cu", "Cu", "Zn", "Zn", "Zn", "Zn", "Zn", "Zn", "Cu", "Cu", "Cu", "Cu", "Cu", "Cu"], "positions_angstrom": [[-3.777, -6.3, 5.5], [-2.462, -3.681, 5.5], [-1.148, -1.063, 5.5], [-5.092, -8.918, 5.5], [-5.296, -7.176, 6.269], [-3.981, -4.558, 6.269], [-2.666, -1.94, 6.269], [-1.351, 0.678, 6.269], [-5.852, -3.619, 6.782], [-4.537, -1.0, 6.782], [-3.222, 1.618, 6.782], [-7.166, -6.237, 6.782], [-7.77, -4.294, 7.394], [-6.456, -1.676, 7.394], [-5.141, 0.942, 7.394], [-9.085, -6.913, 7.394], [-4.557, -5.908, 8.01], [-3.243, -3.289, 8.01], [-1.928, -0.671, 8.01], [-5.872, -8.526, 8.01], [-6.497, -6.573, 8.775], [-5.182, -3.955, 8.775], [-3.867, -1.337, 8.775], [-2.552, 1.282, 8.775], [-7.12, -2.982, 9.154], [-5.805, -0.364, 9.154], [-4.491, 2.255, 9.154], [-8.435, -5.6, 9.154], [-3.859, -6.262, 10.018], [-2.542, -3.642, 10.008], [-1.227, -1.023, 10.007], [-5.171, -8.875, 10.016], [-5.782, -5.295, 10.455], [-4.471, -2.675, 10.448], [-3.155, -0.054, 10.446], [-7.096, -7.908, 10.452], [-7.745, -5.947, 11.227], [-6.435, -3.33, 11.224], [-5.12, -0.707, 11.228], [-3.799, 1.913, 11.224], [-3.181, -4.972, 11.714], [-1.851, -2.348, 11.714], [-5.799, -10.19, 11.707], [-4.471, -7.592, 11.739], [-5.15, -5.623, 12.624], [-3.819, -2.994, 12.565], [-2.511, -0.386, 12.557], [-6.446, -8.224, 12.62], [-7.051, -4.648, 12.749], [-5.754, -2.026, 12.754], [-4.44, 0.594, 12.749], [-8.374, -7.284, 12.751], [-8.729, -5.463, 13.783], [-7.542, -2.732, 13.711], [-6.227, -0.148, 13.748], [-10.216, -8.022, 13.708], [-9.463, -3.613, 15.623], [-7.76, -1.22, 15.963], [-11.515, -8.776, 15.98], [-11.968, -3.918, 15.421], [-10.659, 0.639, 15.796], [-12.727, -6.842, 14.954], [-10.59, -5.938, 15.587], [-9.925, -1.428, 14.845], [-8.409, 0.964, 14.903], [-9.024, -7.768, 15.996], [-7.011, -3.948, 15.93], [-4.384, 0.271, 15.802], [-10.512, -6.792, 17.96], [-8.687, -3.249, 18.008], [-7.075, 0.277, 17.944], [-13.019, -5.176, 18.038], [-11.522, -2.164, 18.038], [-9.574, 1.534, 17.946], [-10.768, -4.415, 17.699], [-9.441, -0.886, 17.688], [-12.863, -7.591, 17.601], [-8.511, -5.572, 16.982], [-6.529, -2.239, 18.036], [-9.993, -9.129, 18.044], [-9.627, -5.003, 20.035], [-7.874, -1.512, 20.035], [-11.38, -8.494, 20.035], [-12.234, -3.694, 20.035], [-10.481, -0.203, 20.035], [-13.987, -7.185, 20.035], [-11.807, -6.094, 20.035], [-10.054, -2.603, 20.035], [-8.301, 0.888, 20.035], [-9.2, -7.403, 20.035], [-7.447, -3.912, 20.035], [-5.694, -0.421, 20.035], [-10.504, -6.748, 22.09], [-8.751, -3.257, 22.09], [-6.998, 0.234, 22.09], [-13.111, -5.439, 22.09], [-11.358, -1.948, 22.09], [-9.605, 1.543, 22.09], [-10.931, -4.348, 22.09], [-9.178, -0.857, 22.09], [-12.684, -7.839, 22.09], [-8.324, -5.657, 22.09], [-6.571, -2.166, 22.09], [-10.076, -9.148, 22.09]]}, "work_of_adhesion_is_capped": "The calculated work to part is larger than the metal's own work of cohesion, so the work of adhesion is the latter. The work to part is the interface's, and a margin of under about 0.1 J/m² doesn't settle which would break first.", "notes_on_the_results": {"warnings": ["The first layer's atoms have moved sideways against one another by 0.8 Å in rms, so that layer has turned or rearranged under the rest of the film, and the results are for that structure. In PET-MAD this placing takes 3.21 J/m² to part, against a median of 3.20 for all 16.", "The first layer has been pulled out of shape. For 1 of its 6 Cu, the nearest atom of the film's other layers is 3.31 Å away, against 2.52 Å as it was laid. Parting the film just behind that layer wasn't calculated."]}, "run_times": ["search of a film's placings with PET-MAD (104 atoms): 142 s on 16 vCPUs (AMD EPYC).", "r²SCAN+rVV10 relaxation of a slab, 6 runs (48 to 104 atoms): 23 to 812 s each on 16 vCPUs (AMD EPYC, Intel Xeon)."]}